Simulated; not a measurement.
{"formula": "Ca2RuRhSi2", "space_group": "P-4m2", "property": "Mössbauer parameters", "of": {"nucleus": "99Ru"}, "method": {"name": "r²SCAN", "program": "dft", "known_error": "In our tests its isomer shifts missed 11 measured ones by 0.06 mm/s on average, of a range of 1.9."}, "notes": ["The parameters are for atoms at rest. Velocities are for the γ ray of 89.4 keV. The coupling is eQVzz, for the excited level's tabulated quadrupole moment Q of +231 mb (Stone, IAEA, INDC(NDS)-0833, 2021).", "The isomer shift is against Ru metal, from the density at the nucleus by a straight line that is fitted to the measured shifts of 11 sites. Four of those are complex ions, which we calculated in salts of our own choice. We haven't compared this nucleus's calculated couplings with measured ones."], "values": {"sites": {"Ru": {"isomer_shift_mm_per_s": -0.31, "quadrupole_coupling_mm_per_s": 0.35, "Vzz_1e21_V_per_m2": 4.56, "asymmetry": 0, "Vzz_axis": "along c"}}}, "structure": {"cell": {"a": 4.185, "c": 6.767}, "sites": [["Ca", "2g", 0, 0.5, 0.3257], ["Ru", "1a", 0, 0, 0], ["Rh", "1b", 0.5, 0.5, 0], ["Si", "2g", 0, 0.5, 0.824]], "relaxed_in": "r²SCAN", "starting_structure": "a calculated one from the Open Quantum Materials Database"}, "ground_state": {"method": "r²SCAN", "program": "dft", "energy_above_hull_meV_per_atom": 0, "magnetic_order": "none"}, "notes_on_the_results": {"notes": ["By Löwdin's projections, Ru's d orbitals hold 7.58 electrons, and dxy + dx²−y² − (dxz + dyz)/2 − dz² is −0.26, with z along the axis of Vzz. These counts move charge from anions to cations, so they compare only between sites with like neighbours, and to about 0.03 electron. A positive imbalance makes Vzz more positive, but uneven p orbitals, which aren't counted, often outweigh it."]}, "run_times": {"this_property": ["r²SCAN single point with electric field gradients (6 atoms, 3,200 k-points): 14 s on 16 vCPUs (AMD EPYC).", "r²SCAN single point with electric field gradients (6 atoms, 1,536 k-points): 27 s on 4 vCPUs (AMD EPYC).", "r²SCAN single point (6 atoms, 720 k-points): 24 s on 4 vCPUs (AMD EPYC).", "Together these used 7.1 vCPU-minutes."]}}